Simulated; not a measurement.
{"formula": "Ti2Nb3Mo4", "space_group": "P-3m1", "property": "relaxed structure and formation energy", "method": {"name": "r²SCAN", "program": "dft", "known_error": "On alloys and other crystals with few anions or none in our tests, it missed measured formation enthalpies by 0.05 eV per atom and volumes by 1.5% on average. Its competing phases and elements may have used any of our builds. Put on one zero, their energies agreed within 0.13 meV per atom in nine of ten, but about one magnetic run in fifty ended in another state."}, "notes": ["A learned potential took the relaxation's first steps, and DFT finished it. No distortion of lower symmetry was looked for, except any that an order of spins or orbitals brings, so the crystal may be unstable against one.", "The hull is built from a list of measured and predicted phases of these elements, in the same method. Most of those were relaxed by a learned potential and then loosely by DFT, which in a few left the potential's cell as it was.", "In our tests the cohesive energies of 22 transition metals missed by 0.4 eV per atom on average, and a compound carries its elements' errors in proportion.", "The states at the Fermi level are averaged over about 0.1 eV.", "A label such as Nb1 counts that element's sites, in the structure's order.", "The formation energy is relative to ω-Ti (lower in r²SCAN than its usual form), bcc Nb and bcc Mo.", "Our list of phases has no other structure of this formula, so none was compared."], "values": {"formation_energy_eV_per_atom": -0.096, "energy_above_hull_meV_per_atom": 22, "cohesive_energy_eV_per_atom": 5.78, "band_gap_eV": 0.0, "states_at_fermi_level_per_eV_per_atom": 1.05, "unenhanced_sommerfeld_coefficient_mJ_per_K2_per_mol_of_atoms": 2.47, "density_g_per_cm3": 8.51, "volume_Å3_per_atom": 16.45, "magnetic_order": "none", "dimensions_of_bonding": 3, "is_polar": false, "nearest_neighbours_Å": {"Nb–Mo": 2.64, "Ti–Mo": 2.68, "Mo–Mo": 2.69}, "neighbours": {"Ti": "7 Mo (1 at 2.68, 3 at 2.77 and 3 at 2.81 Å) and 7 Nb (1 at 2.91, 3 at 3.17 and 3 at 3.18 Å)", "Nb1": "8 Mo (2 at 2.77 and 6 at 2.78 Å) and 6 Ti at 3.18 Å", "Nb2": "7 Mo (1 at 2.64, 3 at 2.74 and 3 at 3.25 Å), 3 Nb at 2.87 Å and 4 Ti (1 at 2.91 and 3 at 3.17 Å)", "Mo1": "4 Mo (1 at 2.69 and 3 at 3.23 Å), 7 Nb (3 at 2.74, 1 at 2.77 and 3 at 3.25 Å) and 3 Ti at 2.81 Å", "Mo2": "4 Nb (1 at 2.64 and 3 at 2.78 Å), 4 Ti (1 at 2.68 and 3 at 2.77 Å) and 6 Mo (3 at 3.19 and 3 at 3.23 Å)"}, "lowest_mixture_of_other_formulas": [{"formula": "Ti2NbMo2", "space_group": "R-3m", "share_of_atoms": 0.476, "formation_energy_eV_per_atom": -0.107, "structure_is_from": "OQMD"}, {"formula": "Nb5Mo4", "space_group": "P-3m1", "share_of_atoms": 0.429, "formation_energy_eV_per_atom": -0.125, "structure_is_by_analogy": true}, {"formula": "TiMo2", "space_group": "I4/mmm", "share_of_atoms": 0.095, "formation_energy_eV_per_atom": -0.147, "structure_is_from": "OQMD"}], "energy_above_that_mixture_meV_per_atom": 22}, "structure": {"cell": {"a": 4.557, "c": 8.233}, "sites": [["Ti", "2d", "1/3", "2/3", 0.2161], ["Nb", "1a", 0, 0, 0], ["Nb", "2d", "1/3", "2/3", 0.5695], ["Mo", "2c", 0, 0, 0.3368], ["Mo", "2d", "1/3", "2/3", 0.8907]], "relaxed_in": "r²SCAN", "before_relaxation": {"source": "a calculated one from the Alexandria database", "space_group": "P-3m1", "cell": {"a": 4.583, "c": 8.23}, "sites": [["Ti", "2d", "1/3", "2/3", 0.2162], ["Nb", "1a", 0, 0, 0], ["Nb", "2d", "1/3", "2/3", 0.5684], ["Mo", "2c", 0, 0, 0.3365], ["Mo", "2d", "1/3", "2/3", 0.8908]]}}, "notes_on_the_results": {"notes": ["The relaxed crystal is itself among the listed phases, one from Alexandria.", "No lower state came from starting with parallel or opposed spins."]}, "run_times": {"relaxation_and_ground_state": ["The learned potential PET-MAD, first guess at the structure, which DFT may not use (9 atoms): 13 s on 4 vCPUs (AMD EPYC).", "r²SCAN single point, 17 runs (9 atoms): from 8 s (288 k-points, light settings) to 20 s (243 k-points, spin-polarised, light settings) on 4 vCPUs (AMD EPYC), summing to 4.1 min.", "r²SCAN single point, 4 runs (18 atoms, 144 k-points, spin-polarised, light settings): 11 to 22 s each on 16 vCPUs (AMD EPYC), summing to 71 s.", "r²SCAN relaxation, 2 runs (9 atoms): 8 s (320 k-points, 5 steps) and 11 s (726 k-points, 4 steps) on 16 vCPUs (AMD EPYC).", "r²SCAN single point with band energies (9 atoms, 375 k-points, bands at 208 k-points): 9 s on 16 vCPUs (AMD EPYC).", "Together these used 44 vCPU-minutes."]}}